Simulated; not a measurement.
{"formula": "Ir3S4", "space_group": "C2/m", "property": "relaxed structure and formation energy", "method": {"name": "r²SCAN", "program": "dft", "known_error": "On compounds other than oxides and halides in our tests, it missed measured formation enthalpies by 0.06 eV per atom and volumes by 1.6% on average. Its competing phases and elements may have used any of our builds. Put on one zero, their energies agreed within 0.13 meV per atom in nine of ten, but about one magnetic run in fifty ended in another state."}, "notes": ["A learned potential took the relaxation's first steps, and DFT finished it. No distortion of lower symmetry was looked for, except any that an order of spins or orbitals brings, so the crystal may be unstable against one.", "The values with spin–orbit coupling rest on a further run, with no atom moved. All the others leave it out.", "The hull is built from a list of measured and predicted phases of these elements, in the same method. Most of those were relaxed by a learned potential and then loosely by DFT, which in a few left the potential's cell as it was.", "In our tests the cohesive energies of 22 transition metals missed by 0.4 eV per atom on average, and a compound carries its elements' errors in proportion.", "The states at the Fermi level are averaged over about 0.1 eV.", "A label such as Ir1 counts that element's sites, in the structure's order.", "The formation energy is relative to fcc Ir and orthorhombic S₈."], "values": {"formation_energy_eV_per_atom": -0.472, "energy_above_hull_meV_per_atom": 9, "cohesive_energy_eV_per_atom": 5.21, "band_gap_eV": 0.0, "states_at_fermi_level_per_eV_per_atom": 0.16, "unenhanced_sommerfeld_coefficient_mJ_per_K2_per_mol_of_atoms": 0.39, "density_g_per_cm3": 10.39, "volume_Å3_per_atom": 16.1, "magnetic_order": "none", "formation_energy_with_spin_orbit_eV_per_atom": -0.463, "band_gap_with_spin_orbit_eV": 0.0, "states_at_fermi_level_with_spin_orbit_per_eV_per_atom": 0.18, "dimensions_of_bonding": 3, "is_polar": false, "nearest_neighbours_Å": {"Ir–S": 2.26}, "neighbours": {"Ir1": "6 S (2 at 2.37 and 4 at 2.40 Å) [IrS₆ octahedron, angles 81 to 99°]", "Ir2": "6 S (2 at 2.32, 2 at 2.36 and 2 at 2.37 Å) [IrS₆ octahedron, angles 82 to 106°]", "Ir3": "5 S at 2.27 to 2.42 Å and 2 Ir at 2.92 Å [IrS₅ square pyramid]", "Ir4": "4 S at 2.26 to 2.40 Å and 2 Ir at 2.72 and 2.92 Å [IrS₄, with angles of 86 to 151°]", "S1 and S2": "4 Ir at 2.30 to 2.42 Å", "S3": "4 Ir (1 at 2.33, 1 at 2.37 and 2 at 2.40 Å)", "S4": "3 Ir (1 at 2.26, 1 at 2.27 and 1 at 2.32 Å) and 1 S at 2.32 Å"}, "lowest_mixture_of_other_formulas": [{"formula": "Ir2S3", "space_group": "Pbcn", "share_of_atoms": 0.952, "formation_energy_eV_per_atom": -0.505, "structure_is_from": "the Materials Project"}, {"formula": "Ir", "share_of_atoms": 0.048}], "energy_above_that_mixture_meV_per_atom": 9}, "structure": {"cell": {"a": 10.46, "b": 10.823, "c": 6.285, "beta": 108.14}, "sites": [["Ir", "2a", 0, 0, 0], ["Ir", "4h", 0, 0.1616, 0.5], ["Ir", "4i", 0.3492, 0, 0.5558], ["Ir", "8j", 0.1362, 0.3535, 0.0478], ["S", "4i", 0.117, 0, 0.389], ["S", "4i", 0.4142, 0, 0.2315], ["S", "8j", 0.1259, 0.1583, 0.8856], ["S", "8j", 0.1472, 0.2916, 0.3961]], "relaxed_in": "r²SCAN", "before_relaxation": {"source": "a guess, made by putting other elements into another crystal's structure, and relaxing or resizing it with learned potentials", "space_group": "C2/m", "cell": {"a": 10.542, "b": 10.811, "c": 6.282, "beta": 108.39}, "sites": [["Ir", "2a", 0, 0, 0], ["Ir", "4h", 0, 0.1638, 0.5], ["Ir", "4i", 0.348, 0, 0.5592], ["Ir", "8j", 0.1339, 0.3547, 0.0494], ["S", "4i", 0.115, 0, 0.3914], ["S", "4i", 0.4171, 0, 0.2348], ["S", "8j", 0.1281, 0.1586, 0.8884], ["S", "8j", 0.1466, 0.2919, 0.3982]]}}, "notes_on_the_results": {"notes": ["Through its 4 to 6 S, each Ir shares edges with 1 to 4 Ir, and corners with 9 to 11 Ir (Ir–S–Ir 80 to 128°).", "Learned potentials relaxed some other structures of this formula and put them higher, and DFT didn't calculate them. The nearest is in space group Fd-3m, and is estimated to lie about 130 meV per atom higher.", "The relaxed crystal is itself among the listed phases, one built by analogy with a form of Rh₃S₄.", "No lower state came from starting with parallel spins."]}, "run_times": {"relaxation_and_ground_state": ["The learned potential PET-MAD, first guess at the structure, which DFT may not use (21 atoms): 10 s on 4 vCPUs (AMD EPYC).", "r²SCAN single point (21 atoms, 36 k-points, spin-polarised): 22 s on 4 vCPUs (AMD EPYC).", "r²SCAN single point, 4 runs (21 atoms): from 8 s (96 k-points, light settings) to 22 s (288 k-points) on 16 vCPUs (AMD EPYC), summing to 57 s.", "r²SCAN relaxation (21 atoms, 120 k-points, 7 steps): 34 s on 16 vCPUs (Intel Xeon).", "r²SCAN single point with band energies (21 atoms, 144 k-points, bands at 219 k-points): 31 s on 16 vCPUs (AMD EPYC).", "r²SCAN single point with density of states (21 atoms, 75 k-points, 600-point k-mesh for the density of states): 19 s on 16 vCPUs (AMD EPYC).", "r²SCAN+SOC single point with density of states (21 atoms, 75 k-points, 600-point k-mesh for the density of states): 82 s on 16 vCPUs (AMD EPYC).", "Together these used 62 vCPU-minutes."]}}